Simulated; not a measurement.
{"what": "Modifying a surface, as before an etch: added H, on bare Ir(111)", "coverage": "6 H atoms in the cell, which is 7.9 per nm², or 1/2 for each (1×1) cell of the unreconstructed face", "series": "The coverage changes, through 1, 3, 4, 6, 9, 12 and 18 in the cell.", "method": "Plane-wave PAW DFT in our DFT code, with a smooth cutoff centred on 570 eV, a shifted 4×4 mesh, a dipole correction, and Gaussian smearing of 0.2 eV, extrapolated to zero. Slabs and gases were relaxed in r²SCAN+rVV10. RPBE and rev-vdW-DF2 are single points on the r²SCAN+rVV10 structures and lattice, and of those only rev-vdW-DF2 has dispersion. The cell keeps the untreated lattice, so a modified layer can be strained. Energies have no zero-point, thermal or spin–orbit terms, and none is a barrier. Each slab's energy had a search for lower electronic states, spin-polarised ones included. Each gas is the lowest of a few shapes, in each functional's own lowest spin, which needn't be the measured ground state.", "starting_surface": "Ir₆₀, over 76.4 Å². The slab was cut from the bulk crystal, with 5 atomic layers. The lowest 2 are held at the bulk's places.", "search": "Basin hopping with short anneals, on the learned potentials PET-MAD-XS and PET-MAD-S (1.6), which have no spin, tried 11,434 structures, with the added atoms on the surface, in its bonds and beneath it. The lowest structures at a lower coverage (repeated at other sites) and with other added elements were also tried here, first on a learned potential. The structure shown was missed by this coverage's own search, and made by repeating a lower coverage's changes at other sites. The surface's own atoms could move, but none was added or lost. A structure didn't count if a molecule had come off (but for a hydride that hydrogen bonds hold), if two like added atoms had bonded, if one lay among the held atoms, or if it stood over 6 Å above the starting top. DFT calculated 17 of them and relaxed 9, with PET-MAD-S choosing the optimiser's steps. DFT ranked them without spin, apart from the few that had a search for lower states. The lowest in this cell needn't be the real surface's form, nor one that it can reach.", "known_errors": "This kind's check against measurements passed for structures, and missed for energies and levels. In r²SCAN+rVV10, 25 bond lengths of adatoms on metals, Si and Ge were off by a mean 1.3% (0.03 Å), and the commonest site was right in all 30 layers, though for I on Ni(100) the lowest structure was a rebuilt one, and not the measured overlayer. It overbound H, O, Cl and I on metals by a mean 12% of the bond to the free atom (0.41 eV in 14 cases, against a mark of 8%), and by 28% in the four with a halogen. On those 14, rev-vdW-DF2 erred by 12% and RPBE by 5%. They take the lowest calculated coverage, which can be below the measured one. In r²SCAN+rVV10, eight changes of a work function, ionisation energy or electron affinity were off by a mean 38% (0.51 eV, against a mark of 25%), and 11 of 12 measured signs were right. The largest error was 87% (2.6 eV), for O on diamond, where the search found a rebuilt layer that the real surface needn't have. Against nine measured enthalpies of reactions among main-group gases, the bare electronic energies were off by a mean 2% (0.16 eV) in r²SCAN+rVV10, 8% in RPBE, 5% in rev-vdW-DF2 and 2% in HSE06. Against four of tungsten's fluorides, which also lack spin–orbit coupling, r²SCAN+rVV10 overbound by a mean 7% (0.9 eV). Removal energies haven't been checked against measurements, and aren't etch rates. They can jump by several eV between coverages, with how well the hole heals. Of about 1,600 whose remaining atoms another calculation also reached, a fifth were over 10% lower with the rest in its lowest known form. RPBE's removal energies can be far below the others'. In one test each on Si, TiN and HfO₂, relaxing the slabs in RPBE at its own volume raised them by 1, 5 and 19% (up to 0.65 eV), which closed under a fifth of that difference. A second search, twice as hard and from another seed, ended over 0.05 eV a cell above or below the first in 3 of 78 plain overlayers, and in 33 of 76 rebuilt layers. Those 33 differed by a median 3% of the mean reaction energy (0.04 eV), and four by over 10%. On the same structures and one k-point, VASP differed from our DFT code by a mean 0.7% in both 173 reaction energies (0.01 eV) and 100 removal energies (0.03 eV).", "lowest_structure_in_r²SCAN+rVV10": "The added atoms lie on the surface, and break none of its back bonds.", "reaction_energies_eV (negative is downhill)": [{"reaction": "1/2 H₂(g) → H(surface)", "mean_from_the_starting_surface": {"r²SCAN+rVV10": -0.6, "RPBE": -0.36, "rev-vdW-DF2": -0.49}, "methods_on_its_sign": "they agree", "mean_from_4_to_6_in_the_cell": {"r²SCAN+rVV10": -0.6, "RPBE": -0.36, "rev-vdW-DF2": -0.5}}, {"reaction": "H(g) → H(surface)", "mean_from_the_starting_surface": {"r²SCAN+rVV10": -2.94, "RPBE": -2.64, "rev-vdW-DF2": -2.92}, "methods_on_its_sign": "they agree"}], "taking_off_an_atom": {"about": "The energy to take one atom of the surface into the gas, alone or with ligands from within 5 Å. PET-MAD-S ranked up to 12 unlike atoms that have enough within that reach, mostly with only their own and the nearest others, and DFT relaxed what the easiest of those left behind. That had no further search, so each value is an upper bound on its reaction's energy in this cell. A lone atom was taken from a modified site. Bonds and moves are net changes, since a like atom can drop into the hole. Only these products were tried.", "from_this_surface": [{"leaves_as": "IrH(g)", "its_unpaired_electrons_in_r²SCAN+rVV10": 2, "energy_eV": {"r²SCAN+rVV10": 8.28, "RPBE": 6.82, "rev-vdW-DF2": 8.13}, "methods_on_the_sign": "they agree", "bonds_cut": {"Ir–Ir": 9, "Ir–H": 1}, "net_bonds_gained_by_the_rest": {"Ir–H": 3}, "its_ligands": "It had none of its 1 ligand, and took 1 from other atoms.", "atoms_tried": 2, "largest_move_of_the_rest_Å": 1.68}], "from_the_starting_surface": [{"leaves_as": "Ir(g)", "its_unpaired_electrons_in_r²SCAN+rVV10": 3, "energy_eV": {"r²SCAN+rVV10": 9.39, "RPBE": 8.04, "rev-vdW-DF2": 9.35}, "methods_on_the_sign": "they agree", "bonds_cut": {"Ir–Ir": 9}, "atoms_tried": 1, "largest_move_of_the_rest_Å": 0.05}]}, "the_modified_layer": {"about": "All in r²SCAN+rVV10, as means over each group. For the surface's own atoms, two numbers are the values before and after the modification. Bonds are judged by distance. A back bond joins two of the starting surface's atoms, other than H and terminal groups, and counts as broken once it's 25% longer or another atom has gone into it. ICOHP (more negative for a stronger covalent bond, and not a bond energy) and the bond order ICOBI come from our DFT code's own, still provisional projection, and compare only between bonds of the same elements. Bader's charges are left out where their basins are in doubt. Löwdin's depend on the projection, and show only trends.", "added_atoms": [{"atoms": "6 H, bonded to 1 Ir", "height_over_those_Å": 1.58, "Bader_charge_e": -0.06, "Löwdin_charge_e": -0.08, "H–Ir": {"length_Å": 1.584, "ICOHP_eV": -3.77, "ICOBI": 0.63}}], "lowest_and_highest_added_atom_over_the_starting_top_Å": [1.65, 1.65], "mean_distance_to_the_nearest_like_added_atom_Å": {"H": 2.71}, "the_surface's_atoms": [{"atoms": "6 Ir, bonded to 1 H of the added atoms", "rise_Å": 0.06, "Bader_charge_e": [-0.07, 0.02], "change_of_Löwdin_charge_e": 0.07, "back_bonds_an_atom": {"before": 9.0, "kept": 9.0}, "kept_back_bonds": {"to": "Ir", "length_Å": [2.699, 2.715], "ICOHP_eV": [-1.53, -1.42], "ICOBI": [0.277, 0.244]}}], "broken_back_bonds_in_the_cell": 0}, "levels_eV": {"work_function_before_and_after": {"r²SCAN+rVV10": [5.65, 5.54], "RPBE": [5.36, 5.28], "rev-vdW-DF2": [5.77, 5.61]}, "its_change": {"r²SCAN+rVV10": -0.11, "RPBE": -0.08, "rev-vdW-DF2": -0.16}}, "other_structures": {"others_that_r²SCAN+rVV10_relaxed_to_within_0.01_to_0.2_eV_a_cell": 0, "some_with_other_sites_or_bonds (which needn't be the next lowest)": [{"r²SCAN+rVV10_energy_above_this_one_eV_a_cell": 0.22, "added_atoms": "5 H bonded to 1 Ir; 1 H bonded to 3 Ir, in an fcc hollow. Broken bonds of the surface's own: 0."}, {"r²SCAN+rVV10_energy_above_this_one_eV_a_cell": 1.18, "added_atoms": "4 H bonded to 1 Ir; 2 H bonded to 3 Ir. Broken bonds of the surface's own: 24. New ones: 24."}]}, "structure": {"about": "Relaxed in r²SCAN+rVV10, in Cartesian Å, and without its 36 deepest atoms.", "cell": [[9.391, 0.0, 0.0], [-4.695, 8.133, 0.0], [0.0, 0.0, 28.0]], "added": ["H 6.26 0.01 12.44", "H 6.26 2.72 12.44", "H 1.56 0.01 12.44", "H 6.25 5.43 12.44", "H 1.56 2.72 12.44", "H 1.56 5.43 12.44"], "others": ["Ir 6.25 5.42 10.86", "Ir 1.56 0.00 10.86", "Ir 1.56 2.71 10.86", "Ir 1.56 5.42 10.86", "Ir 6.25 0.00 10.86", "Ir 6.25 2.71 10.86", "Ir 8.60 1.36 10.78", "Ir -0.79 4.07 10.78", "Ir -0.79 6.78 10.78", "Ir 3.90 1.36 10.78", "Ir 3.90 4.07 10.78", "Ir 3.90 6.78 10.78", "Ir 5.47 6.78 8.64", "Ir 0.78 1.36 8.64", "Ir 0.78 4.07 8.64", "Ir 0.78 6.78 8.64", "Ir 5.47 1.36 8.64", "Ir 5.47 4.07 8.64", "Ir -1.56 2.71 8.63", "Ir -1.56 5.42 8.63", "Ir 3.13 0.00 8.63", "Ir 3.13 2.71 8.63", "Ir 3.13 5.42 8.63", "Ir 7.83 0.00 8.63"]}, "run_times": ["r²SCAN+rVV10 relaxation of the starting surface in our DFT code, with other functionals' single points (60 atoms): 1,848 s on 16 vCPUs (AMD EPYC).", "r²SCAN+rVV10 relaxations of a gas in our DFT code, with other functionals' single points, 4 runs (1 to 2 atoms): 29 to 1,211 s each on 8 vCPUs (AMD EPYC).", "relaxations with the treatment undone, on the learned potential PET-MAD-S (1.6): 17 s on 32 vCPUs (AMD EPYC 9755).", "r²SCAN+rVV10 relaxations of the surfaces that products leave behind, in our DFT code, with other functionals' single points, 3 runs (59 to 64 atoms): 1,431 to 2,068 s each on 32 vCPUs (AMD EPYC 9755, Intel Xeon, Intel Xeon 6975P-C).", "basin hopping on the learned potentials PET-MAD-XS and PET-MAD-S (1.6), 2 runs (66 atoms): 741 to 1,015 s each on 16 vCPUs (Intel Xeon).", "r²SCAN+rVV10 relaxations of a coverage's candidates in our DFT code, with other functionals' single points, 2 runs (66 atoms): 1,900 to 2,744 s each on 32 vCPUs (AMD EPYC, AMD EPYC 9755).", "relaxations with a learned potential, and not DFT, 2 runs (66 atoms): 1 s each on one shared H100."]}